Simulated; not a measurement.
{"formula": "YZr4O9", "space_group": "P1", "property": "Bader charges", "method": {"name": "r²SCAN, with Bader's analysis of the density", "program": "our DFT code", "known_error": "In our tests on over 100 crystals, our DFT code's and VASP's mean charges of an element differed by 0.01 e in the median, and by about 0.3 e at most, in perchlorates, where our DFT code's match a calculation with all the electrons."}, "notes": ["Sites are numbered by element in the order of the structure's list, and are given only where an element's atoms differ by 0.05 e or more.", "A Bader charge is not an oxidation state: in a salt it's usually smaller, and in an alloy it also counts how the atoms share the space.", "Our own script averages the atoms' charges, and gives any maximum of the density on a bond between two like atoms of a non-metal or metalloid to those atoms.", "The remaining notes are on the crystal's structure and ground state.", "r²SCAN can choose the wrong magnetic order, or give one to a crystal that really has none."], "caution": "The crystal's structure or ground state is in some doubt; see the notes after the results.", "values": {"mean_charges_e": {"Y": 2.24, "Zr": 2.55, "O": -1.38}, "charges_of_unlike_sites_e": {"Zr1": 2.45, "Zr2": 2.64, "Zr3": 2.47, "Zr4": 2.65, "O1": -1.39, "O2": -1.39, "O3": -1.39, "O4": -1.39, "O5": -1.4, "O6": -1.41, "O7": -1.37, "O8": -1.36, "O9": -1.36}, "mean_basin_volumes_Å3": {"Y": 12.2, "Zr": 10.7, "O": 13.0}}, "structure": {"cell": {"a": 5.193, "b": 6.144, "c": 6.252, "alpha": 80.55, "beta": 69.04, "gamma": 67.4}, "sites": [["Y", "1a", 0, 0, 0], ["Zr", "1a", 0.2536, 0.4237, 0.2126], ["Zr", "1a", 0.3607, 0.8475, 0.4292], ["Zr", "1a", 0.6423, 0.2449, 0.5503], ["Zr", "1a", 0.7587, 0.6566, 0.7957], ["O", "1a", 0.0544, 0.1662, 0.2788], ["O", "1a", 0.2235, 0.4902, 0.548], ["O", "1a", 0.3895, 0.7348, 0.1248], ["O", "1a", 0.4248, 0.9717, 0.7242], ["O", "1a", 0.5731, 0.0855, 0.2925], ["O", "1a", 0.6477, 0.3435, 0.8847], ["O", "1a", 0.7289, 0.5792, 0.4826], ["O", "1a", 0.9488, 0.935, 0.6652], ["O", "1a", 0.9968, 0.6279, 0.0086]], "relaxed_in": "r²SCAN", "starting_structure": "a calculated one from the Materials Project"}, "ground_state": {"method": "r²SCAN", "program": "our DFT code", "energy_above_hull_meV_per_atom": 83, "magnetic_order": "ferromagnetic", "kind_of_order_is_decided_in_this_method": false}, "notes_on_the_results": {"notes": ["The remaining notes are on the crystal's structure and ground state.", "The magnetic order is undecided, since the lowest states are too close to rank with confidence.", "The gap depends on the order: in r²SCAN and on the same k-points, another state, with opposed spins and no net moment, has a gap that is 0.12 eV wider.", "In r²SCAN, a gap as narrow as this crystal's is often half the real one, or less."]}, "run_times": {"this_property": ["Our DFT code, r²SCAN single point with Bader charges (14 atoms, 252 k-points, spin-polarised): 51 s on 16 vCPUs (AMD EPYC)."]}}